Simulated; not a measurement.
{"formula": "IrBr3", "space_group": "C2/m", "property": "band gap under pressure", "method": {"name": "r²SCAN+rVV10, from cells of slightly less and more volume with the shape and atoms relaxed, at 0 K", "program": "dft", "known_error": "In our tests of r²SCAN on nine mostly stiff crystals without moments, the gap's dE/d ln V was on average 1.0 eV from the measured one and its dE/dP 7 meV per GPa, though a soft crystal's error per GPa can be many times that."}, "notes": ["Its molecules, chains or layers are only weakly bound to one another, so the modulus, and any slope per GPa, is rough.", "The slopes leave out spin–orbit coupling, which can change them.", "The remaining notes are on the crystal's structure and ground state.", "In our tests on compounds of Rh, Ir, Pd, Pt or Au with oxygen or a halogen, the gap in r²SCAN+rVV10 was typically 30 to 50% narrower than HSE06's, which may itself be too wide."], "caution": "Some of these results are doubtful; see the notes after them.", "structure": {"cell": {"a": 6.35, "b": 11.003, "c": 6.318, "beta": 108.43}, "sites": [["Ir", "4g", 0, 0.1666, 0], ["Br", "4i", 0.2229, 0, 0.2334], ["Br", "8j", 0.2473, 0.3252, 0.2315]], "relaxed_in": "r²SCAN+rVV10", "starting_structure": "a calculated one from the Materials Project"}, "values": {"gap_slope_with_pressure_meV_per_GPa": -15.9, "gap_slope_with_log_volume_eV": 0.37, "least_direct_gap_slope_with_log_volume_eV": 2.09, "hydrostatic_bulk_modulus_GPa": 23.4}, "ground_state": {"method": "r²SCAN+rVV10", "program": "dft", "energy_above_hull_meV_per_atom": 0, "band_gap_eV": 1.74, "band_gap_with_spin_orbit_eV": 1.69, "magnetic_order": "none"}, "notes_on_the_results": {"notes": ["With 2% less and more volume (steps of 0.02 in ln V), and the shape and atoms relaxed, the pressure changes by +0.52 and −0.42 GPa, which is a bulk modulus of 23.4 GPa. Each 1% of volume changes a by 0.15%, b by 0.14% and c by 0.63%, and the angles too.", "The r²SCAN+rVV10 gap changes by −8 meV when squeezed and by +7 meV when stretched, so dE/d ln V is 0.37 eV and dE/dP is −15.9 meV per GPa.", "The least direct gap changes by −43 meV when squeezed and by +40 meV when stretched, so its dE/d ln V is 2.09 eV and its dE/dP is −89.5 meV per GPa.", "A slope of under 1 eV in the volume is within the method's error, so even its sign is unsure."]}, "run_times": {"this_property": ["r²SCAN+rVV10 relaxation in a fixed cell, 7 runs (8 atoms, 192 k-points): from 7 s (1 step) to 34 s (4 steps) on 16 vCPUs (AMD EPYC), summing to 99 s.", "r²SCAN+rVV10 single point with band energies, 3 runs (8 atoms): from 14 s (45 k-points, bands at 54 k-points) to 15 s (60 k-points, bands at 54 k-points) on 4 vCPUs (AMD EPYC), summing to 43 s.", "Together these used 29 vCPU-minutes."]}}